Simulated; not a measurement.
{"material": "amorphous SiO₂/largely crystalline HfO₂ with an oxide layer of 50% Dy and 50% Lu", "family": "dipole layers between amorphous silica and largely crystalline hafnia", "design": {"dopant": "Lu", "codopant": "Dy", "share": 50}, "added_cations_1e14_per_cm2": {"Dy": 3.63, "Lu": 3.63}, "method": "Learned potentials made this structure. NEP89 quenched the two films, and PET-MAD relaxed them, and then, with every mass set to 25 u, melted the middle of the stack at 5000 K, held it at 3200 K for 4.5 ps, cooled it to 1400 K in 9 ps and then to 100 K, and relaxed it. r²SCAN in our DFT code at 500 eV (PAW, Γ point, dipole correction) then relaxed it for up to 12 steps, towards 0.12 eV/Å. Atoms tagged 0 stayed where the potentials put them, and those tagged 2 moved as one body. The undoped stacks' and crystalline oxides' values were calculated beforehand in our DFT code, with the same PAW files. A threshold shift is the vacuum step of a blank, which is the same stack with a layer of HfO₂, less this stack's. The learned potential is poor for open 4f shells, so it melted Y in place of Dy, and only the DFT relaxation tells the two apart. There Dy is trivalent, with its 4f electrons held in the core, so their levels are left out of the gap.", "check_against_measurements": "This method missed its check: for six elements, differences between mean shifts were 0.32 V off, where 0.25 was allowed and predicting no change gives 0.44. That supports a large change's direction, and not its size. The other quantities are unchecked. Measured with Dy alone, in other stacks: about −0.25 V from a 1 nm cap, of which an unknown share reached the interface (Van Elshocht et al., Journal of Vacuum Science and Technology B 27, 209, 2009). No measured shift was compared for Lu.", "limits": "There is no silicon channel, gate metal or fixed charge, and the layer was put at the interface by hand. The potentials have no explicit long-range electrostatics. PET-MAD's energies favour large dipoles more than r²SCAN's do, so it probably exaggerates differences between layers. The slab's free faces can set its gap. The melt's height is fixed by an assumed volume for each oxide, which the added thickness mostly repeats.", "note": "This is one small glass. Its step scatters from glass to glass by 0.6 to 1.2 V, depending on the layer, so only the mean of many is a prediction. A state's shares are as our DFT code divides it among the atoms, and another division would give other shares.", "caution": "Some of these results are doubtful; see the notes after them.", "zero_of_the_shifts": "The blank only adds HfO₂ to HfO₂, which should shift nothing, yet its vacuum step lies 0.26 ± 0.05 V from that of the stack with no layer, for an unknown cause. So the zero of these shifts is unsure by about that much, and those from the blank were mostly more negative than the measured ones.", "threshold_shift_of_all_cells_V": {"mean": -0.386, "standard_error": 0.072, "cells": 128, "mean_from_the_stack_with_no_layer": -0.121}, "r2SCAN": {"vacuum_step_hafnia_less_silica_eV": -0.976, "slab_gap_eV": 4.044, "highest_filled_state_shares": {"O": 0.95, "Si": 0.0, "Hf": 0.05, "Lu": 0.0, "Dy": 0.0}, "lowest_empty_state_shares": {"O": 0.45, "Si": 0.0, "Hf": 0.53, "Lu": 0.01, "Dy": 0.01}, "threshold_shift_V": -0.93, "largest_force_left_eV_per_angstrom": 0.112, "dopants": {"Dy": {"effective_coordination_number": 5.39, "oxygen_bond_angstrom": 2.294, "share_of_its_oxygens_on_Si": 0.32, "share_of_its_oxygens_on_Hf": 0.63}, "Lu": {"effective_coordination_number": 5.25, "oxygen_bond_angstrom": 2.221, "share_of_its_oxygens_on_Si": 0.4, "share_of_its_oxygens_on_Hf": 0.5}}, "Si_O_Si_bridges": 44, "oxygens_on_one_Si": 9, "O_O_bonds": 0}, "structure_from_the_learned_potentials": {"cell_angstrom": [10.5, 10.5, 29.0], "elements": "O O O O O Si O Si O O O O Si O Si O Si O Si O O O O Si O Si Si Si O Si O O O Si O Si Si O Si Si O O Si O O Si O Si O O O O O O O Si Si O O O O Si O O O O O O Si O O Si O Hf O O O O Hf Hf O O Hf O O Hf O O Hf O Hf O O O O O Hf O Hf O O O O O O O Hf O O O Hf Hf Hf O O Hf O Hf Hf O O O Hf Hf Hf O O O O O O Hf Hf Hf O O Hf O O O O O O Hf O O Lu Dy O O Dy Lu O O O Lu Dy Lu O O Dy O O O", "tags": "00010111010101100110000000010110111000000010110111001100010111111011110112222121121122112121222212112222122121122112121222111122211211121111121211111111111111111111", "positions_angstrom": [[1.98, 3.914, 7.949], [7.871, 2.614, 8.066], [5.545, 5.747, 6.57], [4.254, 2.766, 10.765], [4.013, 0.08, 5.99], [1.383, 1.348, 12.073], [3.687, 5.287, 10.248], [2.277, 5.691, 10.89], [9.98, 6.447, 5.189], [7.635, 0.282, 12.252], [4.756, 4.007, 8.338], [5.064, 0.84, 13.258], [0.583, 4.335, 8.678], [4.903, 7.956, 10.297], [3.513, 8.391, 11.028], [0.914, 9.46, 8.928], [7.845, 2.907, 6.451], [0.246, 2.447, 12.472], [2.002, 0.05, 9.501], [8.814, 4.104, 5.93], [8.344, 1.584, 5.616], [6.611, 7.559, 8.248], [1.002, 4.284, 5.535], [5.262, 9.753, 6.606], [1.362, 9.98, 6.414], [8.335, 0.04, 6.138], [10.143, 5.045, 6.029], [8.244, 10.13, 10.895], [5.351, 8.254, 5.983], [7.257, 3.577, 11.6], [7.013, 9.488, 10.021], [2.798, 0.661, 8.242], [2.295, 5.278, 12.447], [6.685, 0.39, 13.559], [1.224, 10.365, 12.793], [9.176, 7.733, 5.827], [5.084, 4.227, 6.769], [10.095, 8.07, 7.124], [2.203, 3.553, 6.36], [0.196, 9.522, 7.479], [6.27, 3.27, 6.201], [4.989, 9.603, 8.194], [4.614, 2.292, 12.348], [9.394, 0.018, 7.393], [8.847, 0.846, 9.954], [4.772, 4.115, 9.99], [2.123, 1.965, 6.056], [1.5, 5.456, 13.881], [6.502, 9.342, 14.057], [6.174, 4.578, 10.79], [6.756, 10.362, 6.478], [8.835, 9.25, 5.209], [3.784, 8.596, 12.602], [2.902, 1.696, 12.631], [10.26, 2.956, 8.851], [2.582, 0.539, 6.643], [6.294, 7.138, 6.7], [3.069, 9.802, 10.429], [7.734, 7.048, 6.019], [2.197, 4.423, 14.973], [8.366, 3.33, 10.481], [9.808, 3.454, 13.411], [9.834, 2.777, 14.885], [2.259, 7.342, 10.859], [9.326, 9.043, 11.346], [10.331, 5.324, 7.631], [1.343, 1.176, 10.46], [1.002, 5.095, 10.064], [8.846, 2.336, 9.33], [4.508, 3.553, 13.391], [3.7, 4.014, 5.952], [5.899, 8.675, 9.206], [2.439, 6.697, 17.114], [1.617, 7.426, 22.284], [5.115, 0.743, 23.811], [10.367, 1.056, 21.985], [5.114, 3.55, 23.749], [5.346, 7.268, 20.137], [8.618, 2.176, 22.279], [6.853, 1.273, 19.586], [9.801, 8.76, 14.719], [1.615, 0.743, 23.806], [1.773, 6.044, 18.841], [1.509, 2.198, 20.252], [5.118, 8.803, 23.757], [5.118, 7.427, 22.288], [8.562, 4.836, 16.914], [9.722, 9.53, 17.327], [3.368, 10.092, 23.383], [1.099, 10.059, 19.58], [10.368, 10.094, 23.381], [7.409, 4.942, 19.362], [3.366, 1.057, 21.991], [8.617, 5.99, 23.809], [5.112, 5.989, 23.811], [6.871, 8.835, 21.806], [3.196, 2.871, 19.473], [10.366, 6.309, 21.989], [10.383, 2.9, 19.326], [3.349, 9.013, 17.972], [1.615, 5.99, 23.804], [3.366, 6.31, 21.989], [1.613, 3.55, 23.744], [6.866, 6.311, 21.996], [0.064, 4.898, 19.257], [3.36, 3.58, 21.794], [10.364, 4.839, 23.373], [5.473, 10.179, 19.613], [10.366, 8.83, 21.803], [3.54, 4.925, 19.367], [8.93, 5.988, 18.605], [3.363, 4.84, 23.375], [5.115, 2.175, 22.282], [8.618, 2.202, 20.101], [5.431, 6.034, 17.829], [6.868, 10.093, 23.387], [3.785, 2.113, 16.025], [1.615, 2.175, 22.275], [6.722, 8.568, 19.248], [1.62, 8.801, 23.752], [8.615, 3.551, 23.748], [10.362, 3.581, 21.79], [4.263, 3.9, 15.24], [4.243, 7.539, 16.871], [9.932, 9.062, 19.246], [8.56, 7.541, 20.057], [6.865, 3.584, 21.796], [6.867, 1.061, 21.997], [8.618, 8.802, 23.761], [2.011, 7.522, 20.104], [1.367, 7.054, 14.184], [6.865, 4.84, 23.38], [5.557, 5.313, 19.724], [2.968, 9.639, 19.78], [7.211, 7.004, 14.916], [8.621, 0.744, 23.808], [6.853, 5.723, 16.336], [5.236, 2.612, 20.049], [8.103, 10.056, 19.449], [5.906, 8.921, 17.324], [7.788, 7.346, 17.596], [3.375, 8.833, 21.801], [10.5, 4.917, 13.524], [8.618, 7.429, 22.289], [8.276, 3.825, 12.893], [4.061, 8.746, 15.28], [3.158, 10.32, 13.974], [0.9, 8.619, 16.229], [4.733, 6.05, 15.358], [6.618, 1.48, 17.667], [1.261, 2.262, 16.185], [8.081, 2.586, 16.248], [1.796, 0.092, 15.648], [6.303, 2.403, 12.091], [7.378, 1.038, 14.874], [4.693, 0.367, 17.278], [5.341, 7.571, 13.815], [0.132, 8.53, 12.872], [1.856, 3.364, 18.021], [9.913, 2.216, 17.544], [7.961, 8.962, 15.844], [3.386, 0.979, 18.809], [0.104, 7.295, 18.25], [6.263, 3.856, 15.817]]}, "structure_after_r2SCAN": {"cell_angstrom": [10.5, 10.5, 29.0], "elements": "O O O O O Si O Si O O O O Si O Si O Si O Si O O O O Si O Si Si Si O Si O O O Si O Si Si O Si Si O O Si O O Si O Si O O O O O O O Si Si O O O O Si O O O O O O Si O O Si O Hf O O O O Hf Hf O O Hf O O Hf O O Hf O Hf O O O O O Hf O Hf O O O O O O O Hf O O O Hf Hf Hf O O Hf O Hf Hf O O O Hf Hf Hf O O O O O O Hf Hf Hf O O Hf O O O O O O Hf O O Lu Dy O O Dy Lu O O O Lu Dy Lu O O Dy O O O", "tags": "00010111010101100110000000010110111000000010110111001100010111111011110112222121121122112121222212112222122121122112121222111122211211121111121211111111111111111111", "positions_angstrom": [[1.98, 3.914, 7.949], [7.871, 2.614, 8.066], [5.545, 5.747, 6.57], [4.184, 2.72, 10.665], [4.013, 0.08, 5.99], [1.197, 1.443, 11.967], [3.621, 5.267, 10.242], [2.214, 5.76, 10.818], [9.98, 6.447, 5.189], [7.583, 0.416, 12.133], [4.756, 4.007, 8.338], [4.854, 0.844, 13.082], [0.583, 4.335, 8.678], [4.838, 7.986, 10.291], [3.393, 8.426, 10.917], [0.914, 9.46, 8.928], [7.845, 2.907, 6.451], [0.076, 2.563, 12.337], [1.952, 0.102, 9.482], [8.814, 4.104, 5.93], [8.344, 1.584, 5.616], [6.611, 7.559, 8.248], [1.002, 4.284, 5.535], [5.262, 9.753, 6.606], [1.362, 9.98, 6.414], [8.335, 0.04, 6.138], [10.143, 5.045, 6.029], [8.171, 10.17, 10.82], [5.351, 8.254, 5.983], [7.142, 3.583, 11.569], [6.924, 9.547, 9.984], [2.798, 0.661, 8.242], [2.206, 5.526, 12.407], [6.511, 0.466, 13.355], [0.989, 10.463, 12.664], [9.176, 7.733, 5.827], [5.084, 4.227, 6.769], [10.095, 8.07, 7.124], [2.203, 3.553, 6.36], [0.196, 9.522, 7.479], [6.27, 3.27, 6.201], [4.989, 9.603, 8.194], [4.441, 2.324, 12.269], [9.394, 0.018, 7.393], [8.858, 0.826, 9.883], [4.7, 4.102, 9.963], [2.123, 1.965, 6.056], [1.312, 5.615, 13.787], [6.342, 9.392, 13.752], [6.09, 4.57, 10.746], [6.756, 10.362, 6.478], [8.835, 9.25, 5.209], [3.483, 8.564, 12.508], [2.705, 1.774, 12.538], [10.26, 2.956, 8.851], [2.582, 0.539, 6.643], [6.294, 7.138, 6.7], [3.029, 9.897, 10.427], [7.734, 7.048, 6.019], [1.962, 4.551, 14.851], [8.271, 3.256, 10.489], [9.664, 3.581, 13.285], [9.646, 2.898, 14.747], [2.199, 7.377, 10.562], [9.179, 9.014, 11.239], [10.331, 5.324, 7.631], [1.242, 1.254, 10.358], [0.944, 5.079, 10.073], [8.842, 2.335, 9.322], [4.272, 3.626, 13.244], [3.7, 4.014, 5.952], [5.863, 8.665, 9.198], [2.092, 6.896, 16.903], [1.135, 7.662, 22.022], [4.632, 0.979, 23.55], [9.884, 1.292, 21.724], [4.631, 3.786, 23.488], [4.901, 7.471, 19.881], [8.135, 2.412, 22.018], [6.41, 1.457, 19.339], [9.544, 8.904, 14.595], [1.132, 0.979, 23.545], [1.413, 6.213, 18.608], [1.061, 2.435, 19.988], [4.636, 9.039, 23.496], [4.636, 7.663, 22.027], [8.261, 4.965, 16.779], [9.359, 9.74, 17.129], [2.885, 10.328, 23.122], [0.698, 10.263, 19.34], [9.886, 10.33, 23.12], [7.046, 5.179, 19.18], [2.884, 1.294, 21.73], [8.135, 6.227, 23.548], [4.63, 6.226, 23.55], [6.388, 9.071, 21.545], [2.768, 3.08, 19.217], [9.884, 6.546, 21.728], [9.924, 3.112, 19.111], [2.964, 9.177, 17.718], [1.133, 6.226, 23.543], [2.884, 6.546, 21.728], [1.131, 3.786, 23.483], [6.384, 6.547, 21.735], [-0.296, 5.096, 19.036], [2.878, 3.816, 21.533], [9.882, 5.075, 23.112], [5.025, 10.373, 19.37], [9.884, 9.066, 21.542], [3.16, 5.14, 19.156], [8.583, 6.2, 18.418], [2.88, 5.076, 23.114], [4.633, 2.412, 22.021], [8.15, 2.431, 19.85], [5.087, 6.169, 17.628], [6.386, 10.329, 23.126], [3.483, 2.287, 15.872], [1.133, 2.411, 22.014], [6.308, 8.759, 19.042], [1.138, 9.037, 23.491], [8.133, 3.788, 23.486], [9.879, 3.817, 21.529], [4.005, 4.032, 15.078], [3.93, 7.678, 16.674], [9.523, 9.28, 19.04], [8.136, 7.76, 19.838], [6.382, 3.82, 21.535], [6.384, 1.297, 21.736], [8.136, 9.038, 23.5], [1.582, 7.72, 19.854], [1.126, 7.189, 14.138], [6.382, 5.077, 23.119], [5.187, 5.49, 19.544], [2.568, 9.832, 19.514], [6.975, 7.101, 14.75], [8.139, 0.98, 23.547], [6.563, 5.847, 16.171], [4.806, 2.826, 19.789], [7.677, 10.259, 19.224], [5.544, 9.082, 17.139], [7.433, 7.508, 17.374], [2.893, 9.07, 21.54], [10.352, 5.047, 13.334], [8.136, 7.665, 22.028], [8.124, 3.961, 12.83], [3.903, 8.867, 15.078], [2.924, 10.352, 13.8], [0.603, 8.776, 16.148], [4.461, 6.172, 15.174], [6.229, 1.641, 17.424], [1.001, 2.366, 16.04], [7.781, 2.686, 16.051], [1.628, 0.188, 15.508], [6.171, 2.455, 12.154], [7.134, 1.062, 14.732], [4.281, 0.508, 17.036], [5.143, 7.63, 13.633], [-0.067, 8.593, 12.81], [1.52, 3.63, 17.758], [9.592, 2.337, 17.354], [7.664, 9.109, 15.645], [2.939, 1.178, 18.54], [-0.275, 7.507, 18.036], [6.0, 3.973, 15.629]]}, "notes_on_the_results": {"known_limit": "Where our DFT code holds a lanthanide's 4f shell in the core, it uses pslibrary's PAW files with an added f projector. That projector was set by agreement with VASP, so a repeat in VASP isn't wholly independent. "}, "run_times": ["melt and quench of 2 cells with the learned potential PET-MAD, 64 runs (164 atoms): 3,044 to 5,144 s each on 4 vCPUs (AMD EPYC).", "r²SCAN relaxation in our DFT code, 128 runs (164 atoms): 127 to 1,263 s each on 16 vCPUs (AMD EPYC, Intel Xeon).", "HSE06 single point in our DFT code, 4 runs (164 atoms): 567 to 900 s each on 16 vCPUs (AMD EPYC)."]}